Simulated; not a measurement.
{"formula": "Tl2Te", "space_group": "C2/c", "property": "relaxed structure and ground state", "method": {"name": "LDA", "program": "dft", "in_general": "The crystal is relaxed with density functional theory in a plane-wave PAW code, using LDA, the local density approximation, with spin. DFT starts from a learned potential's guess (PET-MAD or PET-OMat) where that lies near the starting structure, and from the starting structure too where the guess goes far. A few collinear magnetic orders are tried wherever a moment survives, and the relaxation keeps the starting symmetry unless such an order lowers it. All this is at 0 K, for perfectly ordered crystals, without zero-point energy, spin–orbit coupling, a Hubbard U or long-range dispersion forces.", "caveats": ["Spin–orbit coupling, which is left out, may narrow or close this gap. In our tests on 202 insulators with thallium, pooled over methods from PBE and r²SCAN to hybrids and G₀W₀, it took 0.15 eV off the gap in the median, and up to 1.0.", "Its PAW files were made for PBE, and in tests two programs' LDA formation energies typically differed by 0.01 eV per atom, and by 0.02 in oxides."]}, "structure": {"cell": {"a": 15.353, "b": 8.748, "c": 30.381, "beta": 100.64}, "sites": [["Tl", "8f", 0.0085, 0.2361, 0.1428], ["Tl", "8f", 0.039, 0.2649, 0.8076], ["Tl", "8f", 0.086, 0.094, 0.5857], ["Tl", "8f", 0.0835, 0.4115, 0.9305], ["Tl", "8f", 0.1036, 0.4384, 0.2389], ["Tl", "8f", 0.1368, 0.4733, 0.0368], ["Tl", "8f", 0.1468, 0.0792, 0.0013], ["Tl", "8f", 0.1461, 0.0478, 0.6948], ["Tl", "8f", 0.1959, 0.0942, 0.3123], ["Tl", "8f", 0.2126, 0.2394, 0.4394], ["Tl", "8f", 0.2184, 0.2364, 0.1196], ["Te", "4e", 0, 0.0986, 0.25], ["Te", "8f", 0.0321, 0.2449, 0.4821], ["Te", "8f", 0.1024, 0.4169, 0.6297], ["Te", "8f", 0.1129, 0.0659, 0.8947], ["Te", "8f", 0.161, 0.4315, 0.3518], ["Te", "8f", 0.2314, 0.2544, 0.774]], "relaxed_in": "LDA", "starting_structure": "a measured one from the Crystallography Open Database", "before_relaxation": {"space_group": "C2/c", "cell": {"a": 15.662, "b": 8.987, "c": 31.196, "beta": 100.76}, "sites": [["Tl", "8f", 0.0086, 0.2388, 0.1425], ["Tl", "8f", 0.0395, 0.2594, 0.8078], ["Tl", "8f", 0.083, 0.0902, 0.5849], ["Tl", "8f", 0.083, 0.4103, 0.9298], ["Tl", "8f", 0.1055, 0.4425, 0.2383], ["Tl", "8f", 0.1348, 0.4749, 0.036], ["Tl", "8f", 0.1456, 0.0757, 0.0003], ["Tl", "8f", 0.1486, 0.0452, 0.695], ["Tl", "8f", 0.195, 0.0964, 0.3124], ["Tl", "8f", 0.2144, 0.2439, 0.4379], ["Tl", "8f", 0.2205, 0.2372, 0.1204], ["Te", "4e", 0, 0.0988, 0.25], ["Te", "8f", 0.0317, 0.2437, 0.4825], ["Te", "8f", 0.1048, 0.41, 0.6284], ["Te", "8f", 0.1131, 0.0634, 0.895], ["Te", "8f", 0.1584, 0.434, 0.3511], ["Te", "8f", 0.2307, 0.2498, 0.774]]}}, "values": {"volume_Å3_per_atom": 30.38, "density_g_per_cm3": 9.77, "formation_energy_eV_per_atom": -0.222, "band_gap_eV": 0.13, "least_direct_gap_eV": 0.26, "magnetic_order": "none"}, "measured": ["Measured at 293 K: a = 15.662 Å, b = 8.987 Å, c = 31.196 Å and β = 100.76° (Černý et al., Acta Crystallographica C, 2002; COD 2012689). The relaxed volume is 7.0% smaller. In the measured cell, the relaxed fractional coordinates put every atom within 0.09 Å of its measured place."], "notes_on_the_results": {"notes": ["Relaxed Tl₂Te: space group C2/c, 66 atoms in the primitive cell, 30.38 Å³ per atom, 9.77 g/cm³", "Neighbours: Tl1 has 5 Te at 3.14 to 3.73 Å and 4 Tl at 3.42 to 3.68 Å [1 more Te at 4.31 Å]. Tl2 and Tl5 have 5 Te at 3.13 to 3.63 Å and 4 Tl at 3.37 to 3.58 Å. Tl3 has 4 Te (3 at 3.12 to 3.37 and 1 at 3.87 Å) and 6 Tl at 3.26 to 3.78 Å [1 more Te at 4.00 Å]. Tl4 has 5 Te at 3.09 to 3.75 Å and 8 Tl (1 at 3.23 and 7 at 3.62 to 3.91 Å). Tl6 has 3 Te (1 at 3.12, 1 at 3.23 and 1 at 3.24 Å) and 6 Tl at 3.23 to 3.83 Å. Tl7 has 3 Te (1 at 3.18, 1 at 3.23 and 1 at 3.33 Å) and 7 Tl at 3.26 to 3.91 Å. Tl8 has 4 Te at 3.10 to 3.52 Å and 5 Tl at 3.30 to 3.72 Å [1 more Te at 3.78 Å]. Tl9 has 6 Te at 3.24 to 3.34 Å and 1 Tl at 3.72 Å [TlTe₆ octahedron]. Tl10 has 3 Te (1 at 3.12, 1 at 3.25 and 1 at 3.27 Å) and 5 Tl at 3.27 to 3.66 Å. Tl11 has 4 Te at 3.18 to 3.56 Å and 4 Tl at 3.32 to 3.68 Å. Te1 has 10 Tl at 3.24 to 3.63 Å. Te2 has 10 Tl at 3.23 to 3.87 Å. Te3 has 8 Tl at 3.09 to 3.56 Å. Te4 and Te6 have 8 Tl at 3.10 to 3.38 Å. Te5 has 8 Tl at 3.12 to 3.52 Å.", "DFT ends in this structure both from the starting structure and from a learned potential's guess.", "Formation energy: −0.222 eV per atom, from hcp Tl (space group P6_3/mmc) and trigonal Te (space group P3_121).", "Magnetism: no moments survive from a start with parallel spins.", "Band gap (LDA): 0.13 eV, indirect, from Γ to a point near k = (1, 0.07, 0). The least direct gap is 0.26 eV, at a point near k = (0, 0.04, 0). Spin–orbit coupling, which is left out, may narrow or close this gap. In our tests on 202 insulators with thallium, pooled over methods from PBE and r²SCAN to hybrids and G₀W₀, it took 0.15 eV off the gap in the median, and up to 1.0. Here k is in the reciprocal axes of the conventional cell."]}, "run_times": {"this_calculation": ["The learned potential PET-MAD, first guess at the structure, which DFT may not use (66 atoms): 12 s on 4 vCPUs (Intel Xeon).", "LDA single point, 5 runs (66 atoms): from 27 s (9 k-points, spin-polarised) to 71 s (9 k-points, spin-polarised, light settings) on 16 vCPUs, summing to 4.0 min.", "LDA relaxation, 2 runs (66 atoms): 31 s (9 k-points, 5 steps) and 65 s (12 k-points, 7 steps) on 16 vCPUs (AMD EPYC).", "LDA single point with band energies, 4 runs (66 atoms, 12 k-points): from 2.0 min (bands at 6 k-points) to 4.8 min (bands at 48 k-points) on 16 vCPUs (Intel Xeon), summing to 13 min.", "Together these used 5.0 vCPU-hours."]}}